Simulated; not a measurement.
{"formula": "Hg2InBi5", "space_group": "Cm", "property": "Bader charges", "method": {"name": "r²SCAN+rVV10, with Bader's analysis of the density", "program": "our DFT code", "known_error": "In our tests on over 100 crystals, our DFT code's and VASP's mean charges of an element differed by 0.01 e in the median, and by about 0.3 e at most, in perchlorates, where our DFT code's match a calculation with all the electrons."}, "notes": ["Sites are numbered by element in the order of the structure's list, and are given only where an element's atoms differ by 0.05 e or more.", "A Bader charge is not an oxidation state: in a salt it's usually smaller, and in an alloy it also counts how the atoms share the space.", "Our own script averages the atoms' charges, and gives any maximum of the density on a bond between two like atoms of a non-metal or metalloid to those atoms.", "Electrons between the atoms, as in an electride, count as an atom's unless the density has a maximum there.", "The values leave out spin–orbit coupling."], "structure": {"cell": {"a": 9.589, "b": 8.784, "c": 7.153, "beta": 126.98}, "sites": [["Hg", "2a", 0, 0, 0], ["Hg", "2a", 0.4959, 0, 0.4869], ["In", "2a", 0.0993, 0, 0.4683], ["Bi", "2a", 0.4136, 0, -0.0037], ["Bi", "4b", 0.1934, 0.2801, 0.9496], ["Bi", "4b", 0.3131, 0.3159, 0.4768]], "relaxed_in": "r²SCAN+rVV10", "starting_structure": "a calculated one from the Alexandria database"}, "values": {"mean_charges_e": {"Hg": -0.24, "In": 0.31, "Bi": 0.04}, "charges_of_unlike_sites_e": {"Hg1": -0.27, "Hg2": -0.22, "Bi1": -0.01, "Bi2": 0.1, "Bi3": -0.01}, "mean_basin_volumes_Å3": {"Hg": 28.4, "In": 26.0, "Bi": 31.6}}, "ground_state": {"method": "r²SCAN+rVV10", "program": "our DFT code", "energy_above_hull_meV_per_atom": 106, "magnetic_order": "none"}, "run_times": {"this_property": ["Our DFT code, r²SCAN+rVV10 single point with Bader charges (8 atoms, 360 k-points): 26 s on 16 vCPUs (AMD EPYC)."]}}